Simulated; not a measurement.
{"material": "amorphous Ta₀.₇Zr₀.₃O₂.₃₅ on Si", "family": "amorphous insulators on silicon, germanium and other cubic channels", "design": {"channel": "Si", "host": "Ta", "guest": "Zr", "share": 0.3, "nitrogen": 0}, "what": "one cell of amorphous Ta₀.₇Zr₀.₃O₂.₃₅", "formula": "Ta20Zr9O68", "method": "Quenched from the melt with the learned potential PET-MAD, which also gave the vibrations, and relaxed with its cell in r²SCAN (our DFT code). The gap with vibrations is from one snapshot, so its difference from the gap at rest is noisy. A gap is at Γ. It passes over one filled level for every 20 anions, and up to as many empty ones that are spread over fewer than ten atoms. The optical permittivity is from r²SCAN in VASP.", "check_against_measurements": {"summary": "This method failed its check, against internal photoemission from one group on 12 channels and photoemission from seven groups on silicon. Between channels, a change in the insulator's conduction edge over the channel's valence edge was 0.68 eV off (root mean square), where 0.5 was allowed and predicting no change gives 0.70. A change of insulator was 0.69 eV off for electrons, against 0.64, and 0.87 for holes, against 0.92. Without silica, both were about twice as far off as predicting no change. Against internal photoemission, the conduction edges of insulators other than silica lay 0.5 eV too low on silicon, on average, and 0.5 eV too high on germanium. Barriers for holes were 0.7 eV too high on average, and Al₂O₃'s and HfO₂'s on silicon 0.9 to 2.3 eV too high. Nine of the alloy channels weren't compared, SiGe among them. The channel's gap, which the barrier for electrons subtracts, is unchecked, as are the density, the permittivity and the bonds.", "properties": {}}, "caveats": ["By our own rule, a cell is partly crystallised if its cations' strongest Bragg peak is over half a perfect crystal's. Glassy ones have 0.15 to 0.4 of it, and some lie between.", "The hybrid's gaps of these glasses can miss those of real films by about 2 eV either way. Silica's is 9.9 eV against a measured 8.9 (Afanas'ev and Stesmans, 2000)."], "quench_ps": 13.8, "partly_crystallised": false, "density_g_cm3": 6.52, "optical_permittivity_zz": 4.112, "gap_ev": {"r2scan": 3.886, "hse06": 4.963, "dielectric_dependent_pbe0": 5.668, "dielectric_dependent_pbe0_with_vibrations": 5.611}, "cations": {"Ta": {"anions_around": 5.8, "median_bond_angstrom": 1.974}, "Zr": {"anions_around": 6.444, "median_bond_angstrom": 2.136}}, "largest_force_left_ev_angstrom": 0.023, "structure_from_learned_potential": {"lattice_angstrom": [[11.259, 0.0, 0.0], [0.0, 11.259, 0.0], [0.0, 0.0, 11.259]], "sites_fractional": [["O", 0.6843, 0.8409, 0.693], ["Zr", 0.2923, 0.4976, 0.9697], ["O", 0.3127, 0.0381, 0.2444], ["O", 0.1111, 0.3754, 0.6054], ["Ta", 0.5177, 0.3992, 0.808], ["O", 0.3846, 0.7827, 0.372], ["O", 0.4887, 0.3045, 0.4228], ["Zr", 0.4, 0.6576, 0.2144], ["O", 0.0663, 0.5407, 0.2402], ["O", 0.0445, 0.3298, 0.321], ["Ta", 0.4282, 0.7589, 0.8656], ["O", 0.3228, 0.559, 0.5636], ["O", 0.8567, 0.0489, 0.1701], ["O", 0.1998, 0.9425, 0.4483], ["O", 0.4732, 0.5604, 0.3678], ["Ta", 0.4637, 0.2259, 0.5931], ["Ta", 0.5743, 0.4625, 0.4607], ["Ta", 0.1617, 0.4078, 0.2195], ["O", 0.759, 0.619, 0.0473], ["Ta", 0.6547, 0.7673, 0.0522], ["O", 0.9369, 0.9683, 0.38], ["O", 0.4307, 0.1259, 0.9659], ["O", 0.3009, 0.5025, 0.172], ["Ta", 0.4068, 0.1941, 0.3027], ["O", 0.3659, 0.1072, 0.6844], ["O", 0.6846, 0.1816, 0.0464], ["O", 0.9252, 0.3056, 0.7737], ["O", 0.148, 0.3813, 0.0575], ["O", 0.8133, 0.6655, 0.5931], ["O", 0.0999, 0.8819, 0.2265], ["O", 0.6141, 0.3781, 0.9548], ["O", 0.8105, 0.8257, 0.9887], ["Ta", 0.8046, 0.921, 0.2645], ["O", 0.8765, 0.7757, 0.2356], ["O", 0.8087, 0.649, 0.8156], ["O", 0.9457, 0.4961, 0.4711], ["O", 0.3632, 0.8384, 0.1615], ["O", 0.4045, 0.3592, 0.9592], ["O", 0.9494, 0.5261, 0.9225], ["O", 0.0171, 0.8162, 0.6013], ["Ta", 0.4012, 0.9861, 0.0839], ["Ta", 0.6752, 0.6792, 0.7099], ["Ta", 0.2419, 0.4686, 0.6762], ["O", 0.5203, 0.2422, 0.7678], ["O", 0.7037, 0.9329, 0.3994], ["O", 0.489, 0.3136, 0.1906], ["O", 0.2714, 0.2813, 0.2814], ["O", 0.8445, 0.0022, 0.6018], ["Ta", 0.2494, 0.8826, 0.2987], ["Zr", 0.7636, 0.4942, 0.9285], ["O", 0.1355, 0.1986, 0.7981], ["O", 0.0187, 0.7943, 0.8444], ["O", 0.1006, 0.607, 0.6553], ["O", 0.0749, 0.1063, 0.5738], ["O", 0.4907, 0.8927, 0.5535], ["O", 0.3845, 0.9065, 0.8081], ["O", 0.9897, 0.1993, 0.0279], ["Zr", 0.6623, 0.967, 0.5654], ["Ta", 0.0346, 0.245, 0.6635], ["O", 0.217, 0.7059, 0.2631], ["O", 0.542, 0.3908, 0.6145], ["O", 0.8288, 0.2812, 0.2544], ["Ta", 0.8947, 0.3533, 0.3993], ["O", 0.6509, 0.5025, 0.7759], ["O", 0.389, 0.1175, 0.4601], ["O", 0.4888, 0.7034, 0.7141], ["O", 0.0131, 0.7095, 0.4048], ["Ta", 0.8425, 0.2051, 0.1072], ["O", 0.5995, 0.609, 0.5525], ["O", 0.3254, 0.3288, 0.6402], ["O", 0.2581, 0.992, 0.9994], ["O", 0.8437, 0.3567, 0.0117], ["O", 0.6023, 0.7105, 0.8918], ["O", 0.0314, 0.6956, 0.0673], ["Zr", 0.4293, 0.7013, 0.5268], ["O", 0.6714, 0.8955, 0.1635], ["Ta", 0.9202, 0.7097, 0.9409], ["O", 0.9051, 0.2566, 0.5277], ["Zr", 0.3276, 0.9627, 0.5795], ["O", 0.5696, 0.6811, 0.1669], ["O", 0.5059, 0.8723, 0.9996], ["O", 0.1683, 0.4494, 0.8399], ["O", 0.1849, 0.9596, 0.7223], ["Zr", 0.0136, 0.3518, 0.9261], ["Ta", 0.5276, 0.2452, 0.0453], ["Zr", 0.2694, 0.0691, 0.8356], ["Ta", 0.9869, 0.9689, 0.5332], ["O", 0.4995, 0.1041, 0.1754], ["Ta", 0.9698, 0.6438, 0.5482], ["O", 0.3818, 0.5004, 0.7918], ["O", 0.2865, 0.7861, 0.6015], ["O", 0.7249, 0.4242, 0.4104], ["O", 0.2677, 0.6921, 0.8412], ["Ta", 0.0452, 0.7154, 0.2336], ["O", 0.3922, 0.6436, 0.0135], ["Zr", 0.1565, 0.7778, 0.7308], ["O", 0.6021, 0.1318, 0.579]]}, "structure_after_r2scan": {"lattice_angstrom": [[11.087, 0.19, 0.182], [0.19, 11.28, 0.003], [0.182, 0.003, 11.263]], "sites_fractional": [["O", 0.6708, 0.8416, 0.7074], ["Zr", 0.2973, 0.4902, 0.97], ["O", 0.3122, 0.043, 0.2404], ["O", 0.1023, 0.384, 0.615], ["Ta", 0.5318, 0.3884, 0.8046], ["O", 0.3803, 0.7921, 0.3678], ["O", 0.4854, 0.3056, 0.4264], ["Zr", 0.3995, 0.6619, 0.2151], ["O", 0.0606, 0.5454, 0.2427], ["O", 0.0498, 0.3384, 0.3334], ["Ta", 0.4177, 0.7439, 0.8708], ["O", 0.335, 0.56, 0.5726], ["O", 0.8631, 0.0457, 0.1823], ["O", 0.1857, 0.9507, 0.4409], ["O", 0.469, 0.5682, 0.3699], ["Ta", 0.4581, 0.2246, 0.5938], ["Ta", 0.5673, 0.4638, 0.4623], ["Ta", 0.1654, 0.4136, 0.2237], ["O", 0.7617, 0.6115, 0.0287], ["Ta", 0.6537, 0.7636, 0.0422], ["O", 0.9319, 0.9569, 0.3896], ["O", 0.4832, 0.1164, 0.9698], ["O", 0.3044, 0.5045, 0.1762], ["Ta", 0.4128, 0.1968, 0.3037], ["O", 0.3559, 0.0966, 0.688], ["O", 0.7095, 0.1775, 0.0575], ["O", 0.9085, 0.3311, 0.7862], ["O", 0.1524, 0.3844, 0.0626], ["O", 0.8069, 0.6879, 0.5835], ["O", 0.0942, 0.8862, 0.2179], ["O", 0.6396, 0.3566, 0.9387], ["O", 0.8084, 0.8207, 0.9821], ["Ta", 0.7958, 0.9186, 0.2657], ["O", 0.871, 0.7703, 0.2413], ["O", 0.8185, 0.643, 0.803], ["O", 0.9383, 0.5082, 0.4762], ["O", 0.3611, 0.8451, 0.1515], ["O", 0.4249, 0.3594, 0.9696], ["O", 0.965, 0.5229, 0.9193], ["O", 0.0199, 0.8178, 0.6079], ["Ta", 0.4089, 0.9966, 0.0794], ["Ta", 0.6745, 0.678, 0.7092], ["Ta", 0.2404, 0.4746, 0.6815], ["O", 0.5074, 0.2341, 0.7636], ["O", 0.6951, 0.9323, 0.4022], ["O", 0.5036, 0.3112, 0.1984], ["O", 0.2742, 0.2825, 0.2789], ["O", 0.8428, 0.0012, 0.6081], ["Ta", 0.2441, 0.89, 0.2883], ["Zr", 0.7841, 0.479, 0.91], ["O", 0.1088, 0.2005, 0.7985], ["O", 0.0223, 0.7926, 0.8477], ["O", 0.1036, 0.6082, 0.6564], ["O", 0.0562, 0.1255, 0.5687], ["O", 0.4871, 0.8915, 0.5541], ["O", 0.3161, 0.8756, 0.8298], ["O", 0.0122, 0.1882, 0.0335], ["Zr", 0.6647, 0.9625, 0.5735], ["Ta", 0.0096, 0.2623, 0.6605], ["O", 0.2171, 0.7108, 0.2584], ["O", 0.5492, 0.3816, 0.6151], ["O", 0.8396, 0.2802, 0.2645], ["Ta", 0.8918, 0.3677, 0.4028], ["O", 0.6593, 0.4995, 0.7689], ["O", 0.3857, 0.1187, 0.4608], ["O", 0.4809, 0.7049, 0.7151], ["O", 0.0216, 0.7134, 0.4071], ["Ta", 0.8631, 0.2034, 0.1185], ["O", 0.5984, 0.6067, 0.554], ["O", 0.3173, 0.3289, 0.6313], ["O", 0.2704, 0.0379, 0.9978], ["O", 0.8627, 0.3566, 0.0263], ["O", 0.5971, 0.6991, 0.8891], ["O", 0.0315, 0.6951, 0.0666], ["Zr", 0.4307, 0.7074, 0.5229], ["O", 0.6692, 0.8922, 0.1595], ["Ta", 0.9232, 0.6986, 0.9387], ["O", 0.8818, 0.2797, 0.5393], ["Zr", 0.3201, 0.9682, 0.5635], ["O", 0.5706, 0.6799, 0.162], ["O", 0.5023, 0.869, 0.9836], ["O", 0.1793, 0.4298, 0.8444], ["O", 0.163, 0.9664, 0.6989], ["Zr", 0.0292, 0.3371, 0.9292], ["Ta", 0.5508, 0.242, 0.0502], ["Zr", 0.2379, 0.0639, 0.8217], ["Ta", 0.9926, 0.9722, 0.5356], ["O", 0.5076, 0.101, 0.182], ["Ta", 0.9706, 0.6557, 0.5511], ["O", 0.3908, 0.4835, 0.7923], ["O", 0.2814, 0.7919, 0.5915], ["O", 0.719, 0.4347, 0.3996], ["O", 0.2635, 0.6557, 0.8324], ["Ta", 0.0425, 0.719, 0.2319], ["O", 0.3879, 0.6411, 0.0126], ["Zr", 0.1642, 0.7781, 0.7346], ["O", 0.5994, 0.1257, 0.5764]]}, "run_times": ["r²SCAN and HSE06 on the channel's crystal in our DFT code (8 atoms): 26 s on 16 vCPUs (Intel Xeon).", "melt, quench and vibrations of the glass with PET-MAD, 6 runs (97 atoms): 1,960 to 2,048 s each on 4 vCPUs (AMD EPYC).", "r²SCAN relaxation of the glass in our DFT code, 6 runs (97 atoms): 258 to 1,275 s each on 16 vCPUs (AMD EPYC, Intel Xeon).", "levels of the glass in our DFT code, once with HSE06 and twice with dielectric-dependent PBE0, 6 runs (97 atoms): 197 to 772 s each on 16 vCPUs (AMD EPYC, Intel Xeon).", "melt and quench of the insulator on the channel with PET-MAD, 10 runs (218 atoms): 701 to 1,344 s each on 16 vCPUs (AMD EPYC, Intel Xeon).", "r²SCAN relaxation of the stack in our DFT code, 10 runs (218 atoms): 162 to 527 s each on 16 vCPUs (AMD EPYC, Intel Xeon)."]}